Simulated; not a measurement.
{"formula": "TaRhGe", "space_group": "P-6m2", "property": "orbital make-up of the electronic states", "method": {"name": "r²SCAN, with Löwdin's projections of the states", "program": "our DFT code", "known_error": "In our tests on 61 crystals, our DFT code and VASP agreed within 0.05 eV on a centre and 1 point on a share nine times in ten, but another choice of orbitals often changes a share by 10 to 60% of itself, and typically moves a centre by 0.1 eV, or by 0.3 for an early metal's d and 0.7 for a metal's p."}, "notes": ["Our DFT code projects the states on free atoms' orbitals, made orthogonal by Löwdin's method, and our own script averages over energy, so counts and shares are approximate.", "A shell's centre is the mean energy of the middle 80% of its filled states, over all its element's atoms, and its marks are the means around their 10% and 90% points. Its count includes its share of the bonds, so a formally empty shell has one too.", "Energies are from the Fermi level, and states are counted down to −12 eV, or −17 for Ta 5d, Ge 4s and Ge 4p. A shell may have gaps between its marks, so its centre is a mean and needn't be a level. Weight in a distant band can pull a mark far out, and the centre too.", "Densities of states are of both spins, and are converged to about 5%, except beside narrow peaks and in dips. Those at the Fermi level are averaged over about 0.1 eV, so beside a steep edge they take in its tail.", "The rest of the states lies in shells that aren't named, such as most elements' outer s, or in no orbital, as between the atoms. Most metals' empty p shells aren't projected on, so their neighbours' counts and shares take in part of that weight.", "These states are calculated without spin–orbit coupling, which would split Ta 5d."], "caution": "The crystal's structure or ground state is in some doubt; see the notes after the results.", "values": {"filled_shells": {"Ta 5d": {"electrons_per_atom": 4.0, "centre_eV": -2.99, "lower_mark_eV": -6.8, "upper_mark_eV": -0.8}, "Rh 4d": {"electrons_per_atom": 8.3, "centre_eV": -3.48, "lower_mark_eV": -5.6, "upper_mark_eV": -1.6}, "Ge 4s": {"electrons_per_atom": 1.3, "centre_eV": -9.81, "lower_mark_eV": -11.7, "upper_mark_eV": -3.7}, "Ge 4p": {"electrons_per_atom": 2.9, "centre_eV": -4.42, "lower_mark_eV": -7.5, "upper_mark_eV": -1.4}}, "states_at_the_fermi_level_per_eV_per_atom": 0.21, "mean_states_per_eV_per_atom_in_ranges_from_the_fermi_level": {"−1.5 to 0 eV": 0.51, "−0.3 to 0 eV": 0.26, "0 to 0.3 eV": 0.23, "0 to 1.5 eV": 0.62}, "shares_at_the_fermi_level_percent": {"Ta 5d": 55, "Rh 4d": 28, "Ge 4p": 11, "Ge 4s": 2, "the rest": 5}, "states_at_the_fermi_level_per_eV_per_atom_of_its_element": {"Ta 5d": 0.34, "Rh 4d": 0.17, "Ge 4s": 0.01, "Ge 4p": 0.067}}, "structure": {"cell": {"a": 4.286, "c": 2.861}, "sites": [["Ta", "1a", 0, 0, 0], ["Rh", "1d", "1/3", "2/3", 0.5], ["Ge", "1f", "2/3", "1/3", 0.5]], "relaxed_in": "r²SCAN", "starting_structure": "a calculated one from the Alexandria database"}, "ground_state": {"method": "r²SCAN", "program": "our DFT code", "energy_above_hull_meV_per_atom": 86, "magnetic_order": "none"}, "notes_on_the_results": {"notes": ["Within 1.5 eV of the Fermi level the density of states, per eV and atom and averaged over about 0.1 eV, is highest (1.17) at the upper end of that range. Within 1.5 eV of the Fermi level it is lowest (0.20) at +0.05 eV.", "The remaining notes are on the crystal's structure and ground state.", "The crystal lies 86 meV per atom above another structure of this formula, one built by analogy with a form of TaRhSn, in space group F-43m.", "Another structure of this formula, one from the Materials Project in space group Pnma, lies 59 meV per atom below the crystal."]}, "run_times": {"this_property": ["Our DFT code, r²SCAN single point with density of states (3 atoms, 1,200 k-points, 7,452-point k-mesh for the density of states): 31 s on 4 vCPUs (Intel Xeon)."]}}